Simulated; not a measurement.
{"formula": "Tl4CePu3S8", "space_group": "R-3m", "property": "refractive index and optical absorption", "method": {"name": "r²SCAN+rVV10 by independent particles, moved to HSE06's gap, without excitons, local fields, phonons or spin–orbit coupling", "program": "dft", "known_error": "We have no test on magnets, and in our tests on 54 other crystals with direct gaps over 1.2 eV, it missed the refractive index measured below the gap by 3% on average."}, "notes": ["Spin–orbit coupling, which is left out, splits a partly filled f shell, and may change the gap and this spectrum markedly.", "The onsets share the error of HSE06's gap. We have no test on such magnets, and in our tests on four magnetic dioxides of actinides HSE06 missed the measured gap by 0.3 eV on average.", "Coordinates of k are in the reciprocal axes of the conventional cell.", "The remaining notes are on the crystal's structure and ground state.", "r²SCAN leaves the 4f electron of trivalent Ce at the Fermi level, which can make an insulator a metal. A partly filled 4f shell has several states in r²SCAN, and a calculation can end in one that is up to 0.1 eV per atom above the lowest.", "A partly filled 5f shell has several states in r²SCAN, and a calculation can end in one that is up to 0.1 eV per atom above the lowest, with another gap and another ranking of the magnetic orders.", "r²SCAN puts the filled 5f levels of plutonium too high and the empty ones too low, so the real gap may be much wider than r²SCAN's.", "r²SCAN+rVV10 can choose the wrong magnetic order, or give one to a crystal that really has none."], "caution": "Some of these results are doubtful; see the notes after them.", "values": {"refractive_index_at_long_wavelengths": 2.46, "electronic_permittivity": 6.06, "refractive_index_at_589_nm": 2.61, "refractive_index_at_589_nm_by_polarisation": {"across c": 2.68, "along c": 2.48}, "birefringence_at_long_wavelengths": 0.117, "birefringence_at_589_nm": 0.198, "abbe_number": null, "onset_of_direct_absorption_at_1_per_μm_eV": 2.49, "onset_above_band_gap_eV": 0.13, "onset_of_direct_absorption_at_10_per_μm_eV": 3.15, "direct_absorption_at_589_nm_per_μm": 0, "efficiency_of_an_ideal_solar_cell_0.5_μm_thick_by_direct_absorption_percent": 10.5}, "structure": {"cell": {"a": 8.258, "c": 22.102}, "sites": [["Tl", "3a", 0, 0, 0], ["Tl", "9e", 0.5, 0, 0], ["Ce", "3b", 0, 0, 0.5], ["Pu", "9d", 0.5, 0, 0.5], ["S", "6c", 0, 0, 0.2333], ["S", "18h", 0.1649, 0.8351, 0.0988]], "relaxed_in": "r²SCAN+rVV10", "starting_structure": "a calculated one from the Alexandria database"}, "ground_state": {"method": "r²SCAN+rVV10", "program": "dft", "energy_above_hull_meV_per_atom": 0, "magnetic_order": "ferromagnetic", "kind_of_order_is_decided_in_this_method": false}, "notes_on_the_results": {"notes": ["Every transition is moved up by 2.14 eV, which makes the least direct gap 2.48 eV, as in HSE06. The band gap in HSE06 is 2.36 eV, and without phonons nothing is absorbed between the two. The calculated cell is nearly 4 copies of a smaller one, whose bands it folds together, so the least direct gap here may be an indirect gap of that smaller cell.", "The transition across r²SCAN+rVV10's least direct gap, at a point near k = (0.25, 0.25, 1.5) in this cell's folded zone, is forbidden or nearly so: its Kane energy 2|p|²/m is under 0.01 eV. No transition at that point up to 3.0 eV higher has a mean Kane energy of 1 eV.", "Some polarisation reaches 1 per μm at 2.48 eV, and at 3.02 eV all of them do, a spread of 0.53 eV. By axis, it is first reached at 2.48 eV across c and 3.02 eV along c. In between, the strongest absorption falls back to 0.20 per μm, at 2.92 eV.", "Up to 9 eV, the mean ε₂, smoothed by 0.1 eV, has peaks of 0.85 at 2.7 eV, 2.6 at 3.5 eV and 12 at 6.6 eV.", "The mean index rises by 0.2376 from 656 to 486 nm, for an Abbe number of 6.8, which doesn't count, since the crystal absorbs at or near those wavelengths.", "Sunlight (AM1.5G) offers 8.1 mA/cm² above the band gap of 2.36 eV, of which a film 500 nm thick on a mirror, with no reflection at its front, absorbs 5.6 by direct transitions. With only the radiative loss of a perfect absorber with that gap, a film's efficiency would be 10.5%. That is as uncertain as the absorption near the edge.", "The shift exceeds the gap that it corrects, so the strength of the absorption near the edge is uncertain. Where that absorption is strong, the index is uncertain too, even at long wavelengths. In a magnet one shift for all transitions is crude, and those within an ion's own shell, which colour many such crystals, are missing. With Tl and Pu, spin–orbit coupling could lower the edge by anything from almost nothing to about 1.2 eV, and no value from this spectrum is corrected for that. If p, d or f levels of Tl and Pu form a band edge, spin–orbit coupling mixes them, which can brighten a weak or forbidden transition, though not one that parity forbids, and can shrink the spread between polarisations. r²SCAN+rVV10 misplaces the f levels of Ce and Pu, so the transitions from or to them are unreliable.", "The remaining notes are on the crystal's structure and ground state.", "The ground state's moments on plutonium are the spins alone, without the orbital moments that spin–orbit coupling brings. The real moments on plutonium, and their order, may be quite different, or they may vanish.", "The magnetic order is undecided, since the lowest states are too close to rank with confidence."]}, "run_times": {"this_property": ["HSE06 single point with band energies, 2 runs (16 atoms, 16 k-points, bands at 3 k-points, spin-polarised): 2.5 to 8.0 min each on 16 vCPUs.", "PBEsol+U single point, 6 runs (16 atoms, 9 k-points, spin-polarised): 9 s to 5.1 min each on 4 vCPUs, summing to 16 min.", "PBEsol+U search for the lowest filling of the orbitals (16 atoms, 9 k-points, spin-polarised, light settings): 2.2 min on 4 vCPUs (Intel Xeon).", "r²SCAN+rVV10 single point with independent-particle optics (16 atoms, 8×8×8 k-mesh, 126 empty bands, k·p interpolation between the k-points, spin-polarised): 76 min on 16 vCPUs (Intel Xeon).", "r²SCAN+rVV10 single point with independent-particle optics (16 atoms, 8×8×8 k-mesh, 1 k-point for the optics, 69 empty bands, spin-polarised): 5.7 min on 32 vCPUs (AMD EPYC).", "Together these used 27 vCPU-hours."]}}